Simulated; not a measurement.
{"formula": "SbSiSe3", "space_group": "R-3", "property": "vacancy", "of": {"defect": "Se vacancy", "charge": 0}, "method": {"name": "r²SCAN+rVV10 supercell, relaxed in a fixed cell", "program": "dft", "known_error": "In 25 pure metals the vacancy's energy was 0.3 eV from the measured one on average and up to 1.1 eV off, and five vacancies other than O's in compounds with a gap were 0.2 to 1.1 eV too low; no alloy or metallic compound was checked, and of magnetic compounds only two oxides, whose O vacancies were 0.3 and 0.9 eV too high."}, "notes": ["It is in a supercell of 70 atoms that repeats every 12.3 Å.", "In the compound the chemical potential of Se is at most its element's, and wherever it is lower, the vacancy costs less by as much.", "Only the neutral defect was calculated, though in a crystal with a gap a charged one may cost less.", "The values leave out spin–orbit coupling.", "The remaining notes are on the crystal's structure and ground state.", "Without spin–orbit coupling, a narrow gap in r²SCAN+rVV10 of a compound of Sb, Te, Hg or Tl can be too wide as well as too narrow."], "values": {"formation_energy_with_its_atom_put_in_its_element_eV": 2.08, "the_same_with_no_atom_moved_eV": 2.52, "element_as": "trigonal Se (space group P3_121)", "change_of_net_moment_muB": 0.0}, "structure": {"cell": {"a": 6.701, "c": 20.375}, "sites": [["Sb", "6c", 0, 0, 0.1663], ["Si", "6c", 0, 0, 0.4439], ["Se", "18f", 0.0004, 0.3259, 0.5902]], "relaxed_in": "r²SCAN+rVV10", "starting_structure": "a guess, made by putting other elements into a known structure and scaling its cell"}, "ground_state": {"method": "r²SCAN+rVV10", "program": "dft", "energy_above_hull_meV_per_atom": 24, "magnetic_order": "none"}, "notes_on_the_results": {"notes": ["Relaxing moves the nearest atom, Si, by 0.37 Å inwards.", "The crystal's gap in r²SCAN+rVV10 is 0.73 eV, and the vacancy leaves no level deep in it, and no free electrons or holes. Its filled levels lie in the valence band or near it, so any electrons that it frees lie that low, which doesn't rule out a deep donor.", "A learned potential (PET-OMat) gave DFT its first guess, and found no other low minimum by pushing the atoms around this vacancy. From the undistorted crystal, DFT reached the same energy."]}, "run_times": {"this_property": ["The learned potential PET-OMat, relaxations of a supercell with a vacancy (69 atoms, 1 defect position): 56 s on 16 vCPUs (AMD EPYC).", "r²SCAN+rVV10 relaxation in a fixed cell, 3 runs (2×2×2 k-mesh): from 76 s (70 atoms, 7 steps) to 84 s (69 atoms, 6 steps) on 16 vCPUs (AMD EPYC), summing to 4.0 min.", "r²SCAN+rVV10 single point, 6 runs (69 atoms): from 46 s (2×2×2 k-mesh) to 1.8 min (3×3×3 k-mesh) on 16 vCPUs (AMD EPYC), summing to 8.0 min.", "r²SCAN+rVV10 single point, 2 runs (10 atoms): 8 s (56 k-points) and 14 s (189 k-points) on 4 vCPUs (AMD EPYC).", "Together these used 3.5 vCPU-hours.", "Its runs, timed or not, include those on the perfect crystal, but not any shared ones behind its element's energy."]}}